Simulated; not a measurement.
{"material": "amorphous Si₀.₉Ge₀.₁O₂ on InGaAs₂", "family": "amorphous insulators on silicon, germanium and other cubic channels", "design": {"channel": "InGaAs2", "host": "Si", "guest": "Ge", "share": 0.1, "nitrogen": 0}, "what": "band alignment of amorphous Si₀.₉Ge₀.₁O₂ and InGaAs₂(001), as the mean of 10 stacks", "method": "A stack is periodic, with two abrupt interfaces on InGaAs₂(001), and has no native oxide, interlayer, hydrogen or fixed charge. Both of the channel's faces end in Ga and In. The insulator has just enough extra anions to take the electrons of the faces' cut bonds. The channel is an unstrained, ordered cell of eight atoms, and not a random alloy. The insulator was melted and quenched between the faces by the learned potential PET-MAD, with every mass set to 25 u, under restraints that keep the channel whole, its back bonds free of anions, the anions apart and the film unpolarised. Then r²SCAN relaxed it for up to about eight steps at one k-point, with the channel's inner planes held, and lined up the two sides by the potentials at their atoms. The insulator's edges are medians over 6 cells of the glass alone, which PET-MAD quenched and r²SCAN relaxed. They are from PBE0 with 1/ε∞ of exact exchange, in one snapshot of PET-MAD's zero-point and 300 K vibrations. The channel's edges are HSE06's at r²SCAN's lattice, with the valence edge raised as spin–orbit coupling raises r²SCAN's. The code is our DFT code, but for the channel's lattice and spin–orbit shift and the glass's ε∞, which are VASP's. The optical permittivity is from r²SCAN in VASP.", "check_against_measurements": {"summary": "This method failed its check, against internal photoemission from one group on 12 channels and photoemission from seven groups on silicon. Between channels, a change in the insulator's conduction edge over the channel's valence edge was 0.68 eV off (root mean square), where 0.5 was allowed and predicting no change gives 0.70. A change of insulator was 0.69 eV off for electrons, against 0.64, and 0.87 for holes, against 0.92. Without silica, both were about twice as far off as predicting no change. Against internal photoemission, the conduction edges of insulators other than silica lay 0.5 eV too low on silicon, on average, and 0.5 eV too high on germanium. Barriers for holes were 0.7 eV too high on average, and Al₂O₃'s and HfO₂'s on silicon 0.9 to 2.3 eV too high. Nine of the alloy channels weren't compared, SiGe among them. The channel's gap, which the barrier for electrons subtracts, is unchecked, as are the density, the permittivity and the bonds.", "properties": {}}, "caveats": ["The potential feels no long-range field, and it sets where the ions near the interface end up, and so the interface's dipole. Melting eight pairs again in r²SCAN moved their mean barriers by up to 0.7 eV, and the standard errors leave that out.", "A stack has a gap if r²SCAN gives it over 0.3 eV at its one k-point. The others are averaged in, and the mean is unsound if they are the majority.", "By our own rule, a cell is partly crystallised if its cations' strongest Bragg peak is over half a perfect crystal's. Glassy ones have 0.15 to 0.4 of it, and some lie between.", "The hybrid's gaps of these glasses can miss those of real films by about 2 eV either way. Silica's is 9.9 eV against a measured 8.9 (Afanas'ev and Stesmans, 2000)."], "percent_of_stacks_with_a_gap": 50.0, "channel_gap_ev": 0.52, "values": {"electron_barrier_ev": 4.297, "hole_barrier_ev": 4.426, "insulator_gap_ev": 9.244, "density_g_cm3": 2.433, "optical_permittivity": 2.197}, "standard_errors_of_sampling": {"electron_barrier_ev": 0.161, "hole_barrier_ev": 0.165, "insulator_gap_ev": 0.09, "density_g_cm3": 0.028, "optical_permittivity": 0.014}, "standard_deviation_between_stacks_ev": 0.448, "with_the_glass_edges_from": {"r2scan": {"electron_barrier_ev": 3.093, "hole_barrier_ev": 1.935}, "hse06": {"electron_barrier_ev": 3.306, "hole_barrier_ev": 2.81}, "dielectric_dependent_pbe0_at_rest": {"electron_barrier_ev": 4.441, "hole_barrier_ev": 4.65}}, "partly_crystallised_but_counted_with_the_rest": {"stacks": "0 of 10", "cells_of_the_glass": "0 of 6"}, "definitions": "The barrier for holes is the channel's valence edge less the insulator's, and that for electrons is the insulator's conduction edge less the channel's. By our own rule, the glass's valence edge passes over one filled level for every 20 anions, which in oxides usually puts it 0.2 to 0.7 eV under the highest, and with nitrogen can put it further. Its conduction edge passes over up to as many empty levels that are spread over fewer than ten atoms.", "run_times": ["r²SCAN and HSE06 on the channel's crystal in our DFT code (8 atoms): 279 s on 16 vCPUs (AMD EPYC).", "melt, quench and vibrations of the glass with PET-MAD, 6 runs (117 atoms): 914 to 1,904 s each on 4 vCPUs (AMD EPYC, Intel Xeon).", "r²SCAN relaxation of the glass in our DFT code, 6 runs (117 atoms): 102 to 720 s each on 16 vCPUs (AMD EPYC, Intel Xeon).", "levels of the glass in our DFT code, once with HSE06 and twice with dielectric-dependent PBE0, 6 runs (117 atoms): 226 to 558 s each on 16 vCPUs (AMD EPYC, Intel Xeon).", "melt and quench of the insulator on the channel with PET-MAD, 10 runs (259 atoms): 670 to 1,836 s each on 16 vCPUs (AMD EPYC, Intel Xeon).", "r²SCAN relaxation of the stack in our DFT code, 10 runs (259 atoms): 249 to 526 s each on 16 vCPUs (AMD EPYC, Intel Xeon)."]}